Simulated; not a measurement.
{"formula": "KBa2UO5", "space_group": "Immm", "property": "band gap", "method": {"name": "HSE06, without phonons or spin–orbit coupling", "program": "dft", "known_error": "We have no test on such magnets, and in our tests on four magnetic dioxides of actinides HSE06 missed the measured gap by 0.3 eV on average."}, "notes": ["Whether the gap is direct is judged in the zone of the magnetic cell, which is twice as large as the crystal's primitive cell and folds its bands.", "Spin–orbit coupling, which is left out, splits a partly filled f shell, and may change this gap markedly.", "The remaining notes are on the crystal's structure and ground state.", "The ground state's moments on uranium are the spins alone, without the orbital moments that spin–orbit coupling brings. The real moments on uranium, and their order, may be quite different, or they may vanish.", "r²SCAN+U can choose the wrong magnetic order, or give one to a crystal that really has none."], "caution": "The crystal's structure or ground state is in some doubt; see the notes after the results.", "structure": {"cell": {"a": 4.379, "b": 6.526, "c": 12.431}, "sites": [["K", "2a", 0, 0, 0], ["Ba", "4j", 0.5, 0, 0.2755], ["U", "2c", 0.5, 0.5, 0], ["O", "2d", 0.5, 0, 0.5], ["O", "8l", 0, 0.2188, 0.3709]], "relaxed_in": "r²SCAN+U (U = 1 eV on uranium)", "starting_structure": "a calculated one from the Alexandria database"}, "values": {"band_gap_eV": 3.41, "gap_type": "direct", "least_direct_gap_eV": 3.41, "band_gap_with_spin_orbit_eV": null, "sizes_of_the_largest_moments_within_atomic_spheres_μB": {"U": 0.88}}, "ground_state": {"method": "r²SCAN+U", "program": "dft", "energy_above_hull_meV_per_atom": 12, "band_gap_eV": 2.37, "band_gap_with_spin_orbit_eV": 2.14, "magnetic_order": "antiferromagnetic"}, "notes_on_the_results": {"notes": ["HSE06 with spin–orbit coupling isn't set up here for magnets. The change that the coupling makes in r²SCAN+U would leave a gap of 3.18 eV, but what it does to this partly filled shell there needn't hold in HSE06.", "The remaining notes are on the crystal's structure and ground state.", "One compound that might be among its lowest competing phases, Ba₁₇U₁₁O₄₂ (from the Materials Project, space group P-1, with 70 atoms in its primitive cell), went uncalculated, so the energy above the hull may be too low."]}, "run_times": {"this_property": ["HSE06 single point with band energies, 2 runs (18 atoms, 30 k-points, bands at 5 k-points, spin-polarised): 4.2 to 13 min each on 16 vCPUs.", "PBEsol+U single point, 2 runs (18 atoms, 12 k-points, spin-polarised): 14 to 17 s each on 4 vCPUs (Intel Xeon).", "PBEsol+U search for the lowest filling of the orbitals (18 atoms, 12 k-points, spin-polarised, light settings): 8 s on 4 vCPUs (Intel Xeon).", "Together these used 4.6 vCPU-hours."]}}